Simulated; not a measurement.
{"formula": "Cd3SeF4", "space_group": "Cc", "property": "refractive index and optical absorption", "method": {"name": "r²SCAN by independent particles, moved to HSE06's gap, without excitons, local fields, phonons or spin–orbit coupling", "program": "dft", "known_error": "In our tests on 54 crystals with direct gaps over 1.2 eV, it missed the refractive index measured below the gap by 3% on average, while Abbe numbers were about a quarter too high, and absorption near the edge was often only half the measured."}, "notes": ["The onsets share the error of HSE06's gap. In our tests on 150 semiconductors to which it gave 1 to 4 eV, HSE06 missed the measured gap by 0.3 eV on average, and was up to about 1 eV too narrow in ionic ones.", "The remaining notes are on the crystal's structure and ground state.", "The gap of a halide in r²SCAN is typically 25 to 35% too narrow, by our tests."], "structure": {"cell": {"a": 13.137, "b": 5.58, "c": 8.118, "beta": 107.92}, "sites": [["Cd", "4a", 0, 0.0031, 0], ["Cd", "4a", 0.122, 0.4903, 0.255], ["Cd", "4a", 0.2936, 0.0428, 0.0971], ["Se", "4a", 0.3118, 0.2873, 0.3791], ["F", "4a", 0.0178, 0.1795, 0.2646], ["F", "4a", 0.1265, 0.285, 0.992], ["F", "4a", 0.1587, 0.1735, 0.6396], ["F", "4a", 0.4634, 0.1578, 0.1108]], "relaxed_in": "r²SCAN", "starting_structure": "a calculated one from the Alexandria database"}, "values": {"refractive_index_at_long_wavelengths": 1.89, "electronic_permittivity": 3.55, "refractive_index_at_589_nm": 1.95, "refractive_index_at_589_nm_by_polarisation": {"at 27° from c": 1.94, "along b": 1.95, "at 45° from a": 1.96}, "birefringence_at_long_wavelengths": 0.015, "birefringence_at_589_nm": 0.013, "abbe_number": 17, "onset_of_direct_absorption_at_1_per_μm_eV": 3.33, "onset_above_band_gap_eV": 0.46, "onset_of_direct_absorption_at_10_per_μm_eV": 4.0, "direct_absorption_at_589_nm_per_μm": 0, "efficiency_of_an_ideal_solar_cell_0.5_μm_thick_by_direct_absorption_percent": 2.6}, "ground_state": {"method": "r²SCAN", "program": "dft", "energy_above_hull_meV_per_atom": 56, "magnetic_order": "none"}, "notes_on_the_results": {"notes": ["Every transition is moved up by 0.77 eV, which makes the least direct gap 2.96 eV, as in HSE06. The band gap in HSE06 is 2.87 eV, and without phonons nothing is absorbed between the two.", "The transition across r²SCAN's least direct gap, at Γ, is weak: its Kane energy 2|p|²/m is 0.08 eV, as a mean over polarisations. The first transition at that point whose mean Kane energy is 1 eV or more lies 0.38 eV higher.", "Direct absorption that is under 1 per μm, but can still matter in a thick piece, begins at the least direct gap of 2.96 eV.", "Some polarisation reaches 1 per μm at 3.12 eV, and at 3.40 eV all of them do, a spread of 0.28 eV. The first polarisation lies at 5° from c and the last at 12° from a, 65° apart.", "Up to 10 eV, the mean ε₂, smoothed by 0.1 eV, has a peak of 4.8 at 6.6 eV.", "Sunlight (AM1.5G) offers 2.6 mA/cm² above the band gap of 2.87 eV, of which a film 500 nm thick on a mirror, with no reflection at its front, absorbs 1.1 by direct transitions. With only the radiative loss of a perfect absorber with that gap, a film's efficiency would be 2.6%."]}, "run_times": {"this_property": ["HSE06 single point with band energies (16 atoms, 36 k-points, bands at 5 k-points): 95 s on 16 vCPUs (Intel Xeon).", "r²SCAN single point with independent-particle optics (16 atoms, 72 k-points, 36-point k-mesh for the optics, 161 bands, k·p interpolation between the k-points): 2.5 min on 4 vCPUs (Intel Xeon).", "r²SCAN single point with independent-particle optics (16 atoms, 72 k-points, 1 k-point for the optics, 25 empty bands): 59 s on 4 vCPUs (Intel Xeon).", "Together these used 39 vCPU-minutes."]}}